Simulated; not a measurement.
{"formula": "Cs2AgSbCl6", "space_group": "Fm-3m", "property": "relaxed structure and ground state", "method": {"name": "SCAN", "program": "VASP 6.6.1", "in_general": "The crystal is relaxed with density functional theory in VASP, a plane-wave PAW code, using SCAN, a meta-GGA functional, with spin. DFT starts from a learned potential's guess (PET-MAD or PET-OMat) where that lies near the starting structure, and from the starting structure too where the guess goes far. A few collinear magnetic orders are tried wherever a moment survives, and the relaxation keeps the starting symmetry unless such an order lowers it. All this is at 0 K, for perfectly ordered crystals, without zero-point energy, spin–orbit coupling, a Hubbard U or long-range dispersion forces. VASP gives the energies, forces and stresses, and our own optimiser moves the atoms and the cell, with the stress corrected for the finite cutoff."}, "values": {"volume_Å3_per_atom": 30.4, "density_g_per_cm3": 3.87, "formation_energy_eV_per_atom": -1.512, "band_gap_eV": 1.54, "least_direct_gap_eV": 2.6, "magnetic_order": "none"}, "structure": {"cell": {"a": 10.673}, "sites": [["Cs", "8c", 0.25, 0.25, 0.25], ["Ag", "4a", 0, 0, 0], ["Sb", "4b", 0.5, 0.5, 0.5], ["Cl", "24e", 0.2513, 0, 0]], "relaxed_in": "SCAN", "starting_structure": "a measured one from the Crystallography Open Database", "before_relaxation": {"space_group": "Fm-3m", "cell": {"a": 10.664}, "sites": [["Cs", "8c", 0.25, 0.25, 0.25], ["Ag", "4a", 0, 0, 0], ["Sb", "4b", 0.5, 0.5, 0.5], ["Cl", "24e", 0.2537, 0, 0]]}}, "measured": ["Measured at 213 K: a = 10.664 Å (Tran et al., Materials Horizons, 2017; COD 1546185). The relaxed volume is 0.2% larger. In the measured cell, the relaxed fractional coordinates put every atom within 0.03 Å of its measured place."], "notes_on_the_results": {"notes": ["Relaxed Cs₂AgSbCl₆: space group Fm-3m, 10 atoms in the primitive cell, 30.40 Å³ per atom, 3.87 g/cm³", "Neighbours: Cs has 12 Cl at 3.77 Å [CsCl₁₂ cuboctahedron]. Ag has 6 Cl at 2.68 Å [AgCl₆ octahedron]. Sb has 6 Cl at 2.65 Å [SbCl₆ octahedron]. Cl has 1 Sb at 2.65 Å, 1 Ag at 2.68 Å (Sb–Cl–Ag 180°) and 4 Cs at 3.77 Å.", "Formation energy: −1.512 eV per atom, from bcc Cs (space group Im-3m), fcc Ag (space group Fm-3m), rhombohedral Sb (space group R-3m) and Cl₂ molecules.", "Magnetism: no moments survive from a start with parallel spins.", "Band gap (SCAN): 1.54 eV, indirect, from X to L. The least direct gap is 2.60 eV, at a point near k = (0.78, 0.44, 0.22). Here k is in the reciprocal axes of the conventional cell."]}, "run_times": {"this_calculation": ["VASP, SCAN single point, 2 runs (10 atoms): 99 s (16 k-points, spin-polarised, light settings) and 3.8 min (4×4×4 k-mesh) on 4 vCPUs (Intel Xeon).", "The learned potential PET-OMat, finite-difference Hessian to precondition DFT's relaxation (10 atoms): 8 s on 4 vCPUs (Intel Xeon).", "VASP, SCAN relaxation (10 atoms, 16 k-points, 3 steps): 4.6 min on 4 vCPUs (Intel Xeon).", "VASP, SCAN single point with band energies (10 atoms, 3×3×3 k-mesh, bands at 34 k-points): 6.8 min on 4 vCPUs (Intel Xeon).", "Together these used 68 vCPU-minutes."]}}